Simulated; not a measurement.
{"formula": "Fe2PaVO8", "space_group": "I-4m2", "property": "band gap", "method": {"name": "HSE06, without phonons or spin–orbit coupling, but for the values that name the coupling", "program": "dft", "known_error": "In our tests on 44 magnetic insulators of 3d metals, HSE06 missed the measured gap, mostly an edge of absorption, by 0.7 eV on average, and was usually too wide."}, "notes": ["Whether the gap is direct is judged in the zone of the magnetic cell, which is 4 times as large as the crystal's primitive cell and folds its bands.", "That is with the moments along c, and is only an estimate, since a magnet's band edges may be other states in the two methods.", "The remaining notes are on the crystal's structure and ground state.", "Few compounds of Pa have been made, so a missing competing phase is likelier than usual.", "r²SCAN+U can choose the wrong magnetic order, or give one to a crystal that really has none."], "caution": "The crystal's structure or ground state is in some doubt; see the notes after the results.", "values": {"band_gap_eV": 1.88, "gap_type": "indirect", "least_direct_gap_eV": 1.93, "band_gap_with_spin_orbit_eV": 1.69, "sizes_of_the_largest_moments_within_atomic_spheres_μB": {"Fe": 3.8, "O": 0.13}}, "structure": {"cell": {"a": 6.535, "c": 6.734}, "sites": [["Fe", "2a", 0, 0, 0], ["Fe", "2c", 0, 0.5, 0.25], ["Pa", "2b", 0, 0, 0.5], ["V", "2d", 0, 0.5, 0.75], ["O", "8i", 0.2213, 0, 0.181], ["O", "8i", 0.314, 0, 0.5463]], "relaxed_in": "r²SCAN+U (U = 2.5 eV on Fe and 1 eV on V)", "starting_structure": "a calculated one from the Alexandria database"}, "ground_state": {"method": "r²SCAN+U", "program": "dft", "energy_above_hull_meV_per_atom": 305, "band_gap_eV": 0.97, "band_gap_with_spin_orbit_eV": 0.78, "magnetic_order": "antiferromagnetic"}, "notes_on_the_results": {"notes": ["The gap with spin–orbit coupling is HSE06's, less the 0.19 eV that the coupling takes from the gap in r²SCAN+U on this structure.", "The remaining notes are on the crystal's structure and ground state.", "The ground state's band edges weren't searched for again with spin–orbit coupling, so its gap with that may be too wide."]}, "run_times": {"this_property": ["HSE06 single point with band energies (48 atoms, 16 k-points, bands at 3 k-points, spin-polarised): 7.7 min on 32 vCPUs (AMD EPYC)."]}}